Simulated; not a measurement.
{"formula": "CaTi2O5", "space_group": "Pbam", "property": "point defect", "of": {"defect": "O vacancy", "site": ["O", "4f", 0, 0.5, 0.2871]}, "method": {"name": "HSE06 supercell at one k-point, with the atoms held where r²SCAN left them after a search in PBEsol, and corrected for its size", "program": "VASP 6.6.1, with our DFT code for the band gap and the permittivities, and pydefect 0.10.1 for the correction", "known_error": "Seven anion vacancies' levels were 0.5 eV from measured ones on average."}, "notes": ["In such a compound of Ti, HSE06's gap may be too wide as well as too narrow, and the levels' depths err with it.", "The remaining notes are on the crystal's structure and ground state.", "In a wide-gap oxide of Ti, V, Nb, Ta, Mo or W, the gap in r²SCAN is typically 0 to 15% below the measured edge of absorption, by our tests."], "caution": "Some of these results are doubtful; see the notes after them.", "structure": {"cell": {"a": 7.559, "b": 8.531, "c": 5.854}, "sites": [["Ca", "4g", 0.1362, 0.3353, 0], ["Ti", "4e", 0, 0, 0.2407], ["Ti", "4h", 0.1152, 0.6424, 0.5], ["O", "4f", 0, 0.5, 0.2871], ["O", "4g", 0.1566, 0.0564, 0], ["O", "4h", 0.1585, 0.0742, 0.5], ["O", "8i", 0.1046, 0.7946, 0.2606]], "relaxed_in": "r²SCAN", "starting_structure": "a guess, made by putting other elements into another crystal's structure, and relaxing or resizing it with learned potentials"}, "values": {"host_band_gap_eV": 4.29, "stable_charges": null, "transition_levels": [{"charges": "+2/+1", "above_valence_band_eV": null, "below_conduction_band_eV": null}, {"charges": "+1/0", "above_valence_band_eV": null, "below_conduction_band_eV": null}]}, "ground_state": {"method": "r²SCAN", "program": "our DFT code", "energy_above_hull_meV_per_atom": 0, "magnetic_order": "none"}, "notes_on_the_results": {"notes": ["Charges from +2 to 0 were calculated, in a supercell of 64 atoms whose images lie 9.6 Å apart. There, at one mean-value k-point, away from Γ, VASP relaxed seven defect structures with PBEsol, and then, with r²SCAN, the best at each charge that the defect held. A relaxation stops, often at its first step in the second functional, once it is predicted to gain under 4 meV more in the first or 8 meV in the second, and that gain is counted. One that runs out of steps may have up to 50 meV left. The size correction (after Kumagai and Oba) uses a static permittivity of 15 to 44 by axis. Of three sites it is on the one that is lowest at a charge of +2, by 1.21 and 1.31 eV in PBEsol. Its other charges were started only there, and on another site its levels may differ. Of the four sites that O has, only three were calculated.", "VASP then ran HSE06 on two of the defect's structures and on the perfect cell, with the atoms held. Those are the states that were stable in r²SCAN or might become so, and the hybrid hasn't tested any other charge. The valence-band top is the perfect cell's highest level, moved by r²SCAN's step from its k-point to the true top, and the gap of 4.3 eV is HSE06's by our DFT code.", "The study in r²SCAN has these doubts. An electron traps itself beside it by 0.26 eV, and in the perfect crystal by 0.43 eV, so the defect hardly binds it, and the energy and levels at a charge of +1 aren't counted. The hybrid ran only on its structures, so a level beside a charge of +1 isn't settled here either.", "As the Fermi level rises through the gap, the defect's charge seems to go from +2 to +1, then 0. (+2/+1) isn't settled, and came out 4.13 eV above the valence-band top and 0.16 eV below the conduction-band bottom. (+1/0) isn't settled: at a charge of 0, a further electron may well be held like the one before it, but this method can't show by how much. It isn't known whether the defect can turn negative.", "Counting from the valence-band top, the study from r²SCAN's energies, in the same gap, has (+2/+1) at 4.03 eV; (+1/0) not settled. That study's energy at a charge of +1 isn't plain r²SCAN's, whose self-interaction tends to spread a carrier. The trapped electron's energy is taken from its orbital, as calculated in the same structure without that carrier. Not all of that study's levels are settled.", "At a charge of +2, its 2 nearest Ti (at first 1.95 Å away) move about 0.25 Å outwards. At a charge of +1, with one unpaired electron and 70% of the atoms' spin on one Ti, its 2 nearest Ti (at first 1.95 Å away) move about 0.25 Å outwards."]}, "run_times": {"this_property": ["Our DFT code, r²SCAN single point (32 atoms, 24 k-points): 18 s on 4 vCPUs (AMD EPYC).", "Our DFT code, HSE06 single point with band energies (32 atoms, 16 k-points, bands at 4 k-points): 3.1 min on 16 vCPUs (AMD EPYC).", "Our DFT code, r²SCAN single point with band energies (32 atoms, 54 k-points, bands at 4 k-points): 24 s on 4 vCPUs (AMD EPYC).", "Our DFT code, r²SCAN DFPT Γ-point phonons, permittivity and Born charges with their ground state (32 atoms, 24 k-points, further k-points of its own for the field's response): 92 s on 16 vCPUs (AMD EPYC).", "pydefect, finite-size charge corrections, 11 runs: 2 to 3 s each on 4 vCPUs (AMD EPYC), summing to 28 s.", "Its runs, timed or not, include those on the perfect crystal, and the semilocal search for the defect's structures."]}}